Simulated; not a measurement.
{"formula": "KCoO2", "space_group": "P4/nmm", "property": "phonon spectrum", "method": {"name": "harmonic phonons by finite displacements in r²SCAN+U", "program": "The DFT code for the forces and phonopy 4.13 for the interpolation, with our own scripts for the force constants and sums", "known_error": "In our tests of r²SCAN on magnetic insulators, mostly with a U, the highest optical frequency at Γ, without any longitudinal shift, was typically 1% from the measured one and at worst 35% (17 crystals), and the entropy, which lacks the spins' part, up to 22% too low (4)."}, "notes": ["The force constants are from frozen waves at 6 distinct wavevectors, on a superlattice that is at least 7 Å across.", "Its magnetic state has less symmetry than its space group, as has any distortion that comes with it, which can split modes, and where it makes two kinds of one named point, the softer is listed.", "The LO–TO splitting is from Born charges and ε∞ found by perturbation theory with PBEsol+U, on the crystal as relaxed in PBEsol+U, with a U of 3.32 eV on Co, so the longitudinal modes and the highest frequency are less sure than the rest.", "The optical frequencies at Γ are without the shift of the longitudinal modes.", "On a superlattice under 10 Å across the displacements may be off by 5% or more, since it has few of the long waves on which they rest.", "The sums over the modes are given whether or not the crystal survives to each temperature, and leave out anharmonicity, thermal expansion and the spins' part.", "An instability between the calculated wavevectors could be missed, as could a weak one to a uniform strain.", "The Debye temperature is that of a Debye spectrum with the same mean frequency, and can lie far from the usual one, which rests on the sound waves.", "The dispersion's lines are in the reciprocal axes of the conventional cell, and run from Γ up to the wave that doubles the primitive cell. A point with * is interpolated, which is least sure for the lowest branches, and can make a real mode imaginary. At ζ = 0 the longitudinal modes have their shift for that direction. On a superlattice under 10 Å across, a low mode with * can be off by half or more, as one was in our test of HfVGe. The moments make some equivalent directions unlike. Each line is only one of those, and its indices don't say which.", "The remaining notes are on the crystal's structure and ground state.", "In our tests on oxides, the gap in r²SCAN with a U missed measured ones by 0.5 eV on average, and was about as often too wide as too narrow.", "r²SCAN+U can choose the wrong magnetic order, or give one to a crystal that really has none."], "caution": "The crystal's structure or ground state is in some doubt; see the notes after the results.", "values": {"has_imaginary_modes": false, "highest_frequency_cm-1": 786, "optical_frequencies_at_gamma_cm-1": [102, 104, 124, 125, 126, 146, 223, 229, 234, 263, 265, 275, 279, 292, 402, 425, 440, 499, 516, 728, 780], "highest_longitudinal_frequency_at_gamma_cm-1": 782, "frequencies_at_zone_boundary_cm-1": {"Z": [38, 38, 80, 82, 83, 133, 135, 137, 150, 228, 233, 237, 264, 266, 274, 278, 292, 402, 425, 443, 499, 516, 782, 786], "M": [70, 74, 107, 108, 161, 161, 197, 199, 205, 207, 260, 260, 261, 263, 288, 296, 331, 334, 345, 346, 576, 583, 724, 725], "R": [96, 96, 127, 127, 140, 140, 183, 183, 186, 186, 256, 256, 266, 266, 306, 306, 364, 364, 449, 449, 512, 512, 734, 734], "X": [108, 108, 128, 128, 140, 140, 175, 175, 183, 183, 256, 256, 266, 266, 309, 309, 364, 364, 449, 449, 515, 515, 732, 732], "A": [110, 114, 117, 117, 124, 124, 197, 200, 205, 207, 259, 261, 261, 262, 288, 296, 332, 336, 344, 345, 575, 583, 725, 726]}, "dispersion_cm-1": {"(ζ, 0, 0)": {"ζ = 0": [0, 0, 0, 102, 104, 125, 125, 128, 146, 223, 229, 234, 264, 275, 279, 283, 291, 413, 440, 499, 509, 516, 728, 780], "ζ = 1/8*": [29, 49, 62, 102, 109, 131, 132, 138, 147, 225, 228, 236, 264, 276, 280, 285, 302, 414, 432, 497, 512, 513, 727, 774], "ζ = 1/4*": [62, 93, 101, 113, 122, 126, 146, 156, 164, 219, 234, 243, 263, 274, 283, 302, 321, 414, 420, 487, 510, 518, 726, 759], "ζ = 3/8*": [95, 105, 116, 127, 135, 145, 157, 163, 180, 204, 250, 250, 264, 270, 294, 313, 341, 389, 432, 469, 510, 519, 727, 744], "ζ = 1/2": [108, 108, 128, 128, 140, 140, 175, 175, 183, 183, 256, 256, 266, 266, 309, 309, 364, 364, 449, 449, 515, 515, 732, 732]}, "(ζ, ζ, 0)": {"ζ = 0": [0, 0, 0, 102, 104, 124, 125, 129, 146, 223, 229, 234, 263, 275, 279, 283, 291, 425, 440, 499, 499, 516, 728, 780], "ζ = 1/8*": [21, 44, 103, 108, 117, 132, 137, 145, 155, 228, 228, 240, 270, 285, 287, 294, 300, 414, 427, 479, 517, 527, 726, 768], "ζ = 1/4*": [48, 85, 107, 121, 140, 156, 163, 164, 195, 225, 243, 258, 269, 286, 310, 312, 317, 382, 395, 420, 549, 552, 723, 746], "ζ = 3/8*": [68, 100, 107, 111, 155, 157, 168, 190, 210, 226, 257, 258, 262, 272, 319, 333, 335, 337, 342, 353, 570, 574, 723, 730], "ζ = 1/2": [70, 74, 107, 108, 161, 161, 197, 199, 205, 207, 260, 260, 261, 263, 288, 296, 331, 334, 345, 346, 576, 583, 724, 725]}, "(0, 0, ζ)": {"ζ = 0": [0, 0, 0, 102, 104, 124, 126, 146, 175, 223, 229, 234, 263, 265, 275, 279, 291, 402, 425, 442, 499, 516, 780, 782], "ζ = 1/8*": [12, 13, 27, 99, 100, 127, 128, 146, 170, 226, 229, 234, 263, 265, 275, 279, 291, 402, 425, 442, 499, 516, 780, 783], "ζ = 1/4*": [24, 25, 52, 91, 93, 131, 132, 146, 158, 229, 231, 233, 264, 266, 275, 279, 292, 402, 425, 443, 499, 516, 781, 784], "ζ = 3/8*": [34, 34, 73, 84, 85, 134, 135, 140, 151, 229, 233, 235, 264, 266, 275, 278, 292, 402, 425, 443, 499, 516, 782, 786], "ζ = 1/2": [38, 38, 80, 82, 83, 133, 135, 137, 150, 228, 233, 237, 264, 266, 274, 278, 292, 402, 425, 443, 499, 516, 782, 786]}}, "density_of_states": {"bin_width_cm-1": 40, "percent_of_modes": [0, 3, 12, 14, 7, 7, 15, 9, 6, 4, 4, 2, 3, 4, 2, 0, 0, 0, 7, 1]}, "mean_frequency_cm-1": 296, "mean_frequency_by_element_cm-1": {"K": 142, "Co": 261, "O": 390}, "debye_temperature_of_the_mean_frequency_K": 568, "widest_gap_cm-1": 140, "branch_groups": [{"branches": 22, "range_cm-1": [0, 583], "kinetic_energy_percent": {"O": 47, "K": 27, "Co": 26}}, {"branches": 2, "range_cm-1": [723, 786], "kinetic_energy_percent": {"O": 81, "Co": 19}}], "zero_point_energy_meV_per_atom": 55.1, "vibrational_free_energy_meV_per_atom": {"50 K": 55, "100 K": 53, "200 K": 41, "298 K": 21, "600 K": -79, "1000 K": -268}, "vibrational_entropy_J_per_K_mol_atoms": {"50 K": 1.6, "100 K": 6.2, "200 K": 15.8, "298 K": 23.4, "600 K": 39.0, "1000 K": 51.3}, "isochoric_heat_capacity_J_per_K_mol_atoms": {"50 K": 3.8, "100 K": 10.1, "200 K": 17.3, "298 K": 20.5, "600 K": 23.6, "1000 K": 24.4}, "isochoric_specific_heat_at_298_K_J_per_g_K": 0.632, "mean_on_site_force_constant_N_per_m": {"K": 52, "Co": 325, "O": 175}, "rms_displacement_along_one_axis_at_298_K_Å": {"K": 0.117, "Co": 0.08, "O": 0.1}, "rms_displacement_along_one_axis_at_0_K_Å": {"K": 0.058, "Co": 0.04, "O": 0.06}, "rms_displacement_by_axis_at_298_K_Å": {"K": {"c": 0.126, "perpendicular to c": 0.112}, "Co": {"c": 0.082, "perpendicular to c": 0.078}, "O": {"c": 0.103, "perpendicular to c": 0.099}}}, "structure": {"origin_choice": 2, "cell": {"a": 3.796, "c": 7.925}, "sites": [["K", "2c", 0.25, 0.25, 0.3436], ["Co", "2c", 0.25, 0.25, 0.9087], ["O", "2a", 0.75, 0.25, 0], ["O", "2c", 0.25, 0.25, 0.6899]], "relaxed_in": "r²SCAN+U (U = 2.3 eV on Co)", "starting_structure": "a measured one from the Crystallography Open Database"}, "ground_state": {"method": "r²SCAN+U", "program": "dft", "energy_above_hull_meV_per_atom": 0, "magnetic_order": "antiferromagnetic", "kind_of_order_is_decided_in_this_method": false}, "notes_on_the_results": {"notes": ["The zone's boundary is listed only where a wave doubles the cell. The softest mode there has 54% of its kinetic energy on Co, 25% on O and 20% on K, and moves the atoms mostly perpendicular to c.", "The forces are those of its calculated antiferromagnetic order at 0 K.", "The remaining notes are on the crystal's structure and ground state.", "An atom of Co has a shortest bond of 1.73 Å, against 1.91 in the starting structure.", "The magnetic order is undecided, since the states that were compared may fill their orbitals differently."]}, "run_times": {"this_property": ["r²SCAN+U single point (16 atoms, 120 k-points, spin-polarised): 37 s on 4 vCPUs (AMD EPYC).", "r²SCAN+U single point, 34 runs (spin-polarised): from 12 s (16 atoms, 120 k-points) to 55 s (32 atoms, 60 k-points) on 16 vCPUs, summing to 16 min.", "PBEsol+U single point, 5 runs (16 atoms, spin-polarised): from 7 s (24 k-points, light settings) to 31 s (200 k-points) on 4 vCPUs (AMD EPYC), summing to 69 s.", "PBEsol+U search for the lowest filling of the orbitals, 2 runs (16 atoms, 18 k-points, spin-polarised, light settings): 4 to 6 s each on 4 vCPUs (AMD EPYC).", "PBEsol+U relaxation (16 atoms, 36 k-points, spin-polarised, 6 steps): 22 s on 4 vCPUs (AMD EPYC).", "PBEsol+U single point with band energies, 2 runs (16 atoms, 200 k-points, spin-polarised): 10 s (bands at 25 k-points) and 14 s (bands at 73 k-points) on 16 vCPUs (AMD EPYC).", "PBEsol+U DFPT permittivity and Born charges with their ground state (16 atoms, 96 k-points, further k-points of its own for the field's response, spin-polarised): 67 s on 16 vCPUs (AMD EPYC).", "phonopy, phonon spectrum and thermal properties from given force constants (8 atoms): 2 s on 4 vCPUs (AMD EPYC).", "phonopy, phonon density of states from given force constants (8 atoms): 2 s on 4 vCPUs (AMD EPYC).", "phonopy, phonon dispersion from given force constants (8 atoms): 1 s on 4 vCPUs (AMD EPYC).", "Together these used 4.8 vCPU-hours."]}}